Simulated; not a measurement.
{"formula": "YbSe", "space_group": "Fm-3m", "property": "relaxed structure and ground state", "method": {"name": "revPBE+D3", "program": "dft", "in_general": "The crystal is relaxed with density functional theory in a plane-wave PAW code, using revPBE+D3, with spin. That is revPBE, a GGA functional, with the D3(BJ) correction for dispersion forces. DFT starts from a learned potential's guess (PET-MAD or PET-OMat) where that lies near the starting structure, and from the starting structure too where the guess goes far. A few collinear magnetic orders are tried wherever a moment survives, and the relaxation keeps the starting symmetry unless such an order lowers it. All this is at 0 K, for perfectly ordered crystals, without zero-point energy, spin–orbit coupling or a Hubbard U."}, "notes": ["Yb's 4f electrons are in the valence. Functionals often place such levels poorly, and we haven't tested revPBE+D3 on them."], "structure": {"cell": {"a": 5.73}, "sites": [["Yb", "4a", 0, 0, 0], ["Se", "4b", 0.5, 0.5, 0.5]], "relaxed_in": "revPBE+D3", "starting_structure": "a measured one from the Crystallography Open Database", "before_relaxation": {"space_group": "Fm-3m", "cell": {"a": 5.867}, "sites": [["Yb", "4a", 0, 0, 0], ["Se", "4b", 0.5, 0.5, 0.5]]}}, "values": {"volume_Å3_per_atom": 23.52, "density_g_per_cm3": 8.9, "formation_energy_eV_per_atom": -2.037, "band_gap_eV": 0.0, "magnetic_order": "none"}, "measured": ["Measured at an unlisted temperature: a = 5.867 Å (Wyckoff, Crystal Structures, volume 1, 1963; COD 9008774). The relaxed volume is 6.8% smaller."], "notes_on_the_results": {"notes": ["Relaxed YbSe: space group Fm-3m, 2 atoms in the primitive cell, 23.52 Å³ per atom, 8.90 g/cm³", "Neighbours: Yb has 6 Se at 2.87 Å [YbSe₆ octahedron]. Se has 6 Yb at 2.87 Å.", "Formation energy: −2.037 eV per atom, from fcc Yb (space group Fm-3m) and trigonal Se (space group P3_121).", "Magnetism: no moments. No lower state came from starting with parallel spins.", "Band gap (revPBE+D3): none, so it is a metal. The density of states at the Fermi level, averaged over about 0.1 eV, is 0.49 per eV per atom."]}, "run_times": {"this_calculation": ["revPBE+D3 single point, 4 runs (2 atoms): from 1 s (11×11×11 k-mesh, light settings) to 3 s (11×11×11 k-mesh, spin-polarised, light settings) on 4 vCPUs (AMD EPYC), summing to 8 s.", "revPBE+D3 relaxation, 2 runs (2 atoms): 9 s (16×16×16 k-mesh, 4 steps) and 10 s (12×12×12 k-mesh, 5 steps) on 4 vCPUs (AMD EPYC).", "revPBE+D3 single point with band energies (2 atoms, 1,024 k-points, bands at 145 k-points): 2 s on 4 vCPUs (AMD EPYC).", "s-dftd3, D3 dispersion energies at several volumes (2 atoms): 1 s on 4 vCPUs (Intel Xeon).", "Together these used 2.0 vCPU-minutes."]}}